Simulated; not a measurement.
{"formula": "CsRb2InSb2", "space_group": "Ibam", "property": "Bader charges", "method": {"name": "r²SCAN+rVV10, with Bader's analysis of the density", "program": "our DFT code", "known_error": "In our tests on over 100 crystals, our DFT code's and VASP's mean charges of an element differed by 0.01 e in the median, and by about 0.3 e at most, in perchlorates, where our DFT code's match a calculation with all the electrons."}, "notes": ["A Bader charge is not an oxidation state: in a salt it's usually smaller, and in an alloy it also counts how the atoms share the space.", "Our own script averages the atoms' charges, and gives any maximum of the density on a bond between two like atoms of a non-metal or metalloid to those atoms.", "The values leave out spin–orbit coupling.", "The remaining notes are on the crystal's structure and ground state.", "Without spin–orbit coupling, a narrow gap in r²SCAN+rVV10 of a compound of Sb, Te, Hg or Tl can be too wide as well as too narrow."], "values": {"mean_charges_e": {"Cs": 0.67, "Rb": 0.74, "In": 0.38, "Sb": -1.27}, "mean_basin_volumes_Å3": {"Cs": 42.5, "Rb": 34.0, "In": 25.8, "Sb": 59.4}}, "structure": {"cell": {"a": 9.161, "b": 15.317, "c": 7.583}, "sites": [["Cs", "4a", 0, 0, 0.25], ["Rb", "8j", 0.1931, 0.3258, 0], ["In", "4b", 0.5, 0, 0.25], ["Sb", "8j", 0.1792, 0.5978, 0]], "relaxed_in": "r²SCAN+rVV10", "starting_structure": "a calculated one from the Alexandria database"}, "ground_state": {"method": "r²SCAN+rVV10", "program": "our DFT code", "energy_above_hull_meV_per_atom": 24, "magnetic_order": "none"}, "notes_on_the_results": {"notes": ["The basins leave out 4% of the cell, where the density is under 0.001 electrons per bohr³."]}, "run_times": {"this_property": ["Our DFT code, r²SCAN+rVV10 single point with Bader charges (12 atoms, 75 k-points): 52 s on 4 vCPUs (Intel Xeon)."]}}